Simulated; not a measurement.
{"reaction": "Co(dmae)2 → Co(dmae) + dmae", "what": "Loss of dmae from bis(2-dimethylaminoethoxo)cobalt as a radical, in the gas", "ligands": {"dmae": "2-dimethylaminoethoxo"}, "about": "Each species is calculated as one uncharged molecule in vacuum, in its lowest form found, whatever its form in a real solid, liquid or vapour. Molecules are chosen to fill series, and some have never been made.", "series": ["Loss of dmae from M(dmae)2 as a radical, in the gas", "Loss of X from CoX2 as a radical, in the gas"], "method": {"program": "The DFT code, in Gaussian basis sets, with all electrons and scalar relativity (X2C).", "structures": "Shapes, conformers and spins were searched with the learned potential OrbMol-v2. The lowest few of each spin were then relaxed in PBE0-D3(BJ), which also gave the harmonic vibrations. That used x2c-TZVPPall on C and H, and the energies' basis on other atoms.", "energies": "Single points on those structures, each with a search for lower electronic states, in x2c-TZVPPall (quadruple zeta from K on) with added diffuse functions, and with no counterpoise correction. Open shells are unrestricted, and so is a singlet where that lowers it. Each species has the spin that is lowest in ωB97M-V, which is the main method. ωB97M(2) is a double hybrid. Its second-order term can fail badly for a partly filled d shell, above all in the first row.", "thermal_terms": "An ideal gas at 1 bar, of rigid rotors with PBE0-D3(BJ)'s unscaled harmonic vibrations. The entropy of modes under about 100 cm⁻¹ is damped by Grimme's formula. Only one conformer counts, so entropies and free energies of floppy molecules are rough. All the methods share these terms, and the spin–orbit shift.", "charges_and_bond_orders": "Intrinsic charges and spin populations come from the DFT code's own form of intrinsic atomic orbitals, and bond orders are Wiberg–Mayer indices in similar orbitals.", "spin_orbit_coupling": "Only degenerate radicals' first-order lowering is counted, from their PBE0 orbitals, or for a free atom from the DFT code's built-in PBE atom."}, "check_against_measurements": "This reaction counts as unchecked, as the check had too few cases like it. On 30 measured transition metals' bond enthalpies (nearly all to F, Cl or methyl, and none of them to Zr or Hf), ωB97M-V is off by a mean of 18 kJ/mol (4.8%), and passes the marks that were set beforehand.", "check_of_the_search": "Of 139 random reactions that were searched again, with 2.5 times the effort and other random starts, 0 of 263 species and 2 of 32 saddles came out over 4 kJ/mol lower. The largest fall in a barrier was 41 kJ/mol (13%). The reaction enthalpies moved by a mean of 0.1 kJ/mol (0.04%). That leaves out 1 whose repeat hadn't ended.", "doubts": ["Some of these results are doubtful; see the notes after them."], "products_less_reactants": {"enthalpy_at_298_K_kJ_per_mol": {"ωB97M-V": 473.0, "PBE0-D3(BJ)": 442.5, "r²SCAN-D4": 463.2, "ωB97M(2)": 513.0}, "agreement": "The 4 values agree on its sign. They span 70 kJ/mol, or 15% of ωB97M-V's.", "its_parts_kJ_per_mol": {"ωB97M-V electronic energy": 488.9, "spin–orbit shift": 0.0, "PBE0-D3(BJ) zero-point energy": -20.1, "heating to 298 K": 4.2}, "PBE0-D3(BJ)_entropy_at_298_K_J_per_mol_K": 245, "ωB97M-V_Gibbs_energy_at_1_bar_kJ_per_mol": {"298 K": 400, "500 K": 350, "700 K": 300}, "D3(BJ)_dispersion's_part_of_PBE0's_value_kJ_per_mol": 21.6}, "the_broken_bond_in_PBE0-D3(BJ)": {"ligand": "dmae", "binds": "by 2 of its 2 possible donor atoms", "distances_Å": {"Co–O": 1.822, "Co–N": 1.972}, "sum_of_those_bonds'_orders": 0.86, "ligand's_intrinsic_charge_e": -0.47, "ligand's_Bader_charge_e": -0.53, "electronic_energy_to_part_the_unrelaxed_fragments_kJ_per_mol": 513, "their_relaxation_afterwards_kJ_per_mol": {"the rest": -16, "the ligand": -38}}, "ceilings_on_the_rate": {"method": "A rough ceiling, as no path was searched: the equilibrium constant, times the rate at which the two products would rejoin if every collision of hard spheres 5 Å across did so, and at most kT/h. A barrier to rejoining, a change of spin or the need to line up makes the real rate lower, perhaps by powers of ten. It's the forward rate alone, in the high-pressure limit, so a small molecule at a reactor's pressure can be far slower, and a surface far faster. The rates aren't checked against measurements, and an error of 10 kJ/mol changes one 8-fold at 300 °C. The methods share their entropies, whose error can be tenfold too, and isn't in the spread.", "200 °C": {"log10_of_the_rate_per_s": {"ωB97M-V": -29.6, "PBE0-D3(BJ)": -26.3, "r²SCAN-D4": -28.5, "ωB97M(2)": -34.0}, "spread_across_methods_in_powers_of_ten": 7.8, "in_ωB97M-V": {"set_by": "the products' parting", "ΔH_kJ_per_mol": 472, "log10_of_the_prefactor_of_exp(−ΔH/RT)_per_s": 22.5}}, "300 °C": {"log10_of_the_rate_per_s": {"ωB97M-V": -20.5, "PBE0-D3(BJ)": -17.7, "r²SCAN-D4": -19.6, "ωB97M(2)": -24.2}, "spread_across_methods_in_powers_of_ten": 6.4, "in_ωB97M-V": {"set_by": "the products' parting", "ΔH_kJ_per_mol": 472, "log10_of_the_prefactor_of_exp(−ΔH/RT)_per_s": 22.4}}, "400 °C": {"log10_of_the_rate_per_s": {"ωB97M-V": -14.1, "PBE0-D3(BJ)": -11.8, "r²SCAN-D4": -13.4, "ωB97M(2)": -17.2}, "spread_across_methods_in_powers_of_ten": 5.5, "in_ωB97M-V": {"set_by": "the products' parting", "ΔH_kJ_per_mol": 471, "log10_of_the_prefactor_of_exp(−ΔH/RT)_per_s": 22.4}}}, "species": [{"species": "Co(dmae)2", "name": "bis(2-dimethylaminoethoxo)cobalt", "formula": "C8H20CoN2O2", "spin": "doublet", "⟨S²⟩_in_ωB97M-V": 0.777, "spins_tried": ["doublet", "quartet"], "electronic_energies_of_other_low_spins_over_this_one_kJ_per_mol": {"quartet": {"ωB97M-V": 21.4, "PBE0-D3(BJ)": 11.1, "r²SCAN-D4": 45.7, "ωB97M(2)": 68.8}}, "starts_relaxed": {"by the learned potential": 66, "by DFT, until clearly higher": 4}, "in_PBE0-D3(BJ)": {"bonds_to_the_centre": [{"ligand": "dmae", "count": 2, "binds": "by 2 of its 2 possible donor atoms", "distances_Å": {"Co–O": 1.822, "Co–N": 1.972}, "sum_of_those_bonds'_orders": 0.86, "ligand's_intrinsic_charge_e": -0.47}], "angles_degrees": {"N–Co–N": [179], "N–Co–O": [88, 92], "O–Co–O": [174]}, "centre's_charge_e": {"intrinsic": 0.93, "Bader": 1.05}, "centre's_intrinsic_spin_population": 0.96, "dipole_moment_D": 0.02, "highest_filled_level_eV": -5.16, "orbital_gap_eV": 4.97, "zero_point_energy_kJ_per_mol": 767.1, "entropy_at_298_K_J_per_mol_K": 496, "strongest_harmonic_infrared_bands_[cm⁻¹,km/mol]": [[1141, 298], [2934, 214], [2988, 139], [3009, 166], [3016, 304]], "atoms_Å": "Co 0.000 0.000 0.000; O 1.444 0.357 1.053; C 2.302 -0.719 1.214; C 2.216 -1.606 -0.012; N 0.792 -1.769 -0.363; C 0.636 -2.201 -1.751; C 0.133 -2.737 0.519; H 2.059 -1.300 2.120; H 3.343 -0.386 1.338; H 2.691 -1.093 -0.850; H 2.699 -2.585 0.118; H -0.425 -2.224 -1.991; H 1.083 -3.191 -1.900; H 1.125 -1.484 -2.408; H 0.255 -2.435 1.558; H -0.928 -2.757 0.278; H 0.564 -3.737 0.384; O -1.522 -0.422 -0.909; C -2.518 0.536 -0.816; C -1.877 1.895 -0.615; N -0.807 1.755 0.393; C -1.359 1.693 1.749; C 0.144 2.862 0.312; H -3.133 0.566 -1.727; H -3.214 0.320 0.013; H -1.394 2.196 -1.546; H -2.588 2.679 -0.321; H -1.855 2.637 2.007; H -0.544 1.503 2.445; H -2.081 0.881 1.820; H 0.957 2.675 1.010; H 0.555 2.911 -0.696; H -0.349 3.814 0.546"}}, {"species": "Co(dmae)", "name": "(2-dimethylaminoethoxo)cobalt", "formula": "C4H10CoNO", "spin": "triplet", "⟨S²⟩_in_ωB97M-V": 2.142, "spins_tried": ["singlet", "triplet", "quintet"], "electronic_energies_of_other_low_spins_over_this_one_kJ_per_mol": {"quintet": {"ωB97M-V": 22.1, "PBE0-D3(BJ)": 0.6, "r²SCAN-D4": 10.5, "ωB97M(2)": 30.9}, "broken-symmetry singlet (a mixture of spins, with ⟨S²⟩ = 0.92 in ωB97M-V)": {"ωB97M-V": 63.2, "PBE0-D3(BJ)": 62.4, "r²SCAN-D4": 59.9, "ωB97M(2)": 45.5}}, "starts_relaxed": {"by the learned potential": 58, "by DFT, until clearly higher": 3}, "in_PBE0-D3(BJ)": {"bonds_to_the_centre": [{"ligand": "dmae", "count": 1, "binds": "by 2 of its 2 possible donor atoms", "distances_Å": {"Co–O": 1.831, "Co–N": 2.079}, "sum_of_those_bonds'_orders": 0.83, "ligand's_intrinsic_charge_e": -0.57}], "angles_degrees": {"N–Co–O": [94]}, "centre's_charge_e": {"intrinsic": 0.57, "Bader": 0.6}, "centre's_intrinsic_spin_population": 1.87, "dipole_moment_D": 5.0, "highest_filled_level_eV": -4.32, "orbital_gap_eV": 2.79, "zero_point_energy_kJ_per_mol": 378.6, "entropy_at_298_K_J_per_mol_K": 385, "strongest_harmonic_infrared_bands_[cm⁻¹,km/mol]": [[1130, 156], [2926, 113], [2968, 76], [2990, 101], [3003, 167]], "atoms_Å": "Co 0.000 0.000 0.000; O 1.775 -0.361 -0.267; C 1.862 -1.474 -1.084; C 0.632 -2.381 -0.979; N -0.633 -1.628 -1.126; C -0.841 -1.237 -2.519; C -1.759 -2.429 -0.662; H 2.016 -1.190 -2.140; H 2.728 -2.099 -0.813; H 0.672 -3.194 -1.720; H 0.617 -2.824 0.020; H -1.759 -0.655 -2.603; H -0.921 -2.120 -3.167; H -0.009 -0.622 -2.858; H -1.859 -3.356 -1.244; H -1.616 -2.688 0.387; H -2.684 -1.859 -0.762"}}, {"species": "dmae", "name": "2-dimethylaminoethoxyl radical", "formula": "C4H10NO", "smiles": "CN(C)CC[O]", "spin": "doublet", "⟨S²⟩_in_ωB97M-V": 0.758}], "notes_on_the_results": {"doubts": ["The reaction energy by ωB97M(2) lies 40 kJ/mol outside the range of ωB97M-V, PBE0-D3(BJ) and r²SCAN-D4. Either side may be wrong, as where one determinant describes a species badly."]}, "run_times": ["search over shapes, conformers and spins, with the learned potential OrbMol-v2, 3 runs (16 to 33 atoms): 62 to 686 s each on 4 vCPUs (AMD EPYC).", "PBE0-D3(BJ) relaxations and vibrations, in the DFT code (33 atoms): 2,570 s on 16 vCPUs (AMD EPYC).", "single points in four functionals, with PBE0's charges and bond orders, in the DFT code, 2 runs (33 atoms): 651 to 669 s each on 16 vCPUs (AMD EPYC).", "PBE0-D3(BJ) relaxations and vibrations, in the DFT code (17 atoms): 1,065 s on 8 vCPUs (AMD EPYC).", "single points in four functionals, with PBE0's charges and bond orders, in the DFT code, 3 runs (17 atoms): 585 to 759 s each on 8 vCPUs (AMD EPYC).", "PBE0-D3(BJ) relaxations and vibrations, in the DFT code (16 atoms): 90 s on 4 vCPUs (AMD EPYC).", "single points in four functionals, with PBE0's charges and bond orders, in the DFT code (16 atoms): 119 s on 4 vCPUs (AMD EPYC).", "PBE0-D3(BJ) single points of the two unrelaxed fragments, in the DFT code (17 atoms): 33 s on 8 vCPUs (AMD EPYC)."]}